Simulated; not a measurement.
{"formula": "Ba2AgZn4Si3", "space_group": "P-4m2", "property": "relaxed structure and formation energy", "method": {"name": "r²SCAN", "program": "dft", "known_error": "On alloys and other crystals with few anions or none in our tests, it missed measured formation enthalpies by 0.05 eV per atom and volumes by 1.5% on average. Its competing phases and elements may have used any of our builds. Put on one zero, their energies agreed within 0.13 meV per atom in nine of ten, but about one magnetic run in fifty ended in another state."}, "notes": ["A learned potential took the relaxation's first steps, and DFT finished it. No distortion of lower symmetry was looked for, except any that an order of spins or orbitals brings, so the crystal may be unstable against one.", "The hull is built from a list of measured and predicted phases of these elements, in the same method. Most of those were relaxed by a learned potential and then loosely by DFT, which in a few left the potential's cell as it was.", "In our tests the cohesive energies of 22 transition metals missed by 0.4 eV per atom on average, and a compound carries its elements' errors in proportion.", "The states at the Fermi level are averaged over about 0.1 eV.", "A label such as Zn1 counts that element's sites, in the structure's order.", "The formation energy is relative to bcc Ba, fcc Ag, hcp Zn and diamond Si.", "Our list of phases has no other structure of this formula, so none was compared."], "values": {"formation_energy_eV_per_atom": -0.295, "energy_above_hull_meV_per_atom": 61, "cohesive_energy_eV_per_atom": 2.98, "band_gap_eV": 0.0, "states_at_fermi_level_per_eV_per_atom": 0.32, "unenhanced_sommerfeld_coefficient_mJ_per_K2_per_mol_of_atoms": 0.75, "density_g_per_cm3": 5.76, "volume_Å3_per_atom": 21.0, "magnetic_order": "none", "dimensions_of_bonding": 3, "is_polar": false, "nearest_neighbours_Å": {"Zn–Si": 2.54, "Ag–Zn": 2.61, "Ba–Si": 3.39}, "neighbours": {"Ba": "6 Si (4 at 3.39 and 2 at 3.49 Å), 8 Zn (4 at 3.40 and 4 at 3.44 Å) and 2 Ag at 3.49 Å [1 more Si at 3.90 Å]", "Ag": "4 Zn at 2.61 Å, 4 Si at 3.17 Å and 4 Ba at 3.49 Å", "Zn1 and Zn2": "4 Si at 2.61 Å, 4 Zn at 3.17 Å and 4 Ba at 3.40 Å", "Zn3": "3 Si (1 at 2.54 and 2 at 2.61 Å), 2 Ag at 2.61 Å and 4 Ba at 3.44 Å", "Si1": "4 Zn at 2.61 Å, 4 Ag at 3.17 Å and 4 Ba at 3.49 Å [distorted cuboctahedron]", "Si2": "5 Zn (1 at 2.54 and 4 at 2.61 Å) and 4 Ba at 3.39 Å [1 more Ba at 3.90 Å]"}, "lowest_mixture_of_other_formulas": [{"formula": "Ba2AgSi3", "space_group": "Fddd", "share_of_atoms": 0.508, "formation_energy_eV_per_atom": -0.518, "structure_is_from": "the Materials Project"}, {"formula": "BaZn13", "space_group": "Fm-3c", "share_of_atoms": 0.431, "formation_energy_eV_per_atom": -0.216, "structure_is_from": "the Materials Project"}, {"formula": "Si", "share_of_atoms": 0.046}, {"formula": "Ag", "share_of_atoms": 0.015}], "energy_above_that_mixture_meV_per_atom": 61}, "structure": {"cell": {"a": 4.48, "c": 10.463}, "sites": [["Ba", "2g", 0, 0.5, 0.2553], ["Ag", "1a", 0, 0, 0], ["Zn", "1c", 0.5, 0.5, 0.5], ["Zn", "1d", 0, 0, 0.5], ["Zn", "2g", 0, 0.5, 0.8716], ["Si", "1b", 0.5, 0.5, 0], ["Si", "2g", 0, 0.5, 0.6284]], "relaxed_in": "r²SCAN", "before_relaxation": {"source": "a calculated one from the Alexandria database", "space_group": "P-4m2", "cell": {"a": 4.497, "c": 10.631}, "sites": [["Ba", "2g", 0, 0.5, 0.2562], ["Ag", "1a", 0, 0, 0], ["Zn", "1c", 0.5, 0.5, 0.5], ["Zn", "1d", 0, 0, 0.5], ["Zn", "2g", 0, 0.5, 0.8683], ["Si", "1b", 0.5, 0.5, 0], ["Si", "2g", 0, 0.5, 0.6276]]}}, "notes_on_the_results": {"notes": ["No lower state came from starting with parallel spins."]}, "run_times": {"relaxation_and_ground_state": ["The learned potential PET-MAD, first guess at the structure, which DFT may not use (10 atoms): 11 s on 4 vCPUs (Intel Xeon).", "r²SCAN single point, 5 runs (10 atoms): from 9 s to 31 s (both of those: 144 k-points, spin-polarised, light settings) on 4 vCPUs (AMD EPYC), summing to 83 s.", "r²SCAN relaxation (10 atoms, 196 k-points, 5 steps): 11 s on 16 vCPUs (AMD EPYC).", "r²SCAN single point with band energies (10 atoms, 216 k-points, bands at 121 k-points): 17 s on 16 vCPUs (AMD EPYC).", "Together these used 14 vCPU-minutes."]}}